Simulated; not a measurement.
{"material": "P6₃/mmc Pt₂B(0001) on Pm-3m ThTe(110)", "family": "joints between two conductors", "design": {"substrate": "ThTe", "film": "Pt2B", "fit": 1}, "method": "One abrupt interface between two stoichiometric slabs in vacuum, at 0 K, with the film strained to the substrate. Indices are on the axes of each space group's standard setting. Each crystal was relaxed beforehand in r²SCAN+rVV10 in VASP. The learned potential PET-MAD ranked its faces and endings, and with D3 chose the arrangement, and but for magnetic metals and some other magnets set the film's thinning and inner displacements and each slab's far face, which DFT holds as they are. r²SCAN+rVV10 in our DFT code (PAW, 480 eV, dipole correction) relaxed up to 6 Å on each side of the interface, and the same atoms of each slab alone, for up to three pairs of endings. The values are those of the pair with the highest work of separation less the cost of its two cuts, which is the potential's less what the bare slabs gain in DFT.", "check_against_measurements": {"summary": "The works were compared with published values for 30 pairs. The 6 pairs of solid elements, whose values rest on estimated surface energies, were 0.27 J/m² off (root mean square), but the 24 of a metal on a carbide, nitride or boride, mostly measured as liquid drops and then raised by 28% (the median by which the solid metals' calculated surface energies exceed their liquids' measured surface tensions), were 1.3 J/m² too high on average, and their differences hardly beat predicting none (1.15 against 1.26 J/m²). The work functions of 41 faces, nearly all of elements, were 0.31 eV off, and 0.11 eV too low on average. Works between other compounds, and the distance, are unchecked. About a fifth of the library was added after this comparison: most of its magnets, ordered alloys and semimetals, every crystal of over 24 atoms, and those with Pr, Nd or a noble gas.", "properties": {"work of separation": {"bar": "missed, with an error in a change of 1.18 J/m², against a bar of 0.45 and 1.44 for predicting no change", "least_change_taken_as_resolved": "1.45 J/m²"}, "contact potential": {"bar": "missed, with an error in a change of 0.41 eV, against a bar of 0.30 and 0.82 for predicting no change", "least_change_taken_as_resolved": "0.45 eV"}}}, "warnings": ["Nothing tests how far the two crystals would react in time, or whether this interface could be grown. Other faces, endings or oxygen contents can give very different values."], "substrate": {"formula": "ThTe", "space_group": "Pm-3m", "lattice_lengths_A": [3.852, 3.852, 3.852], "face": "(110)", "cells_in_the_ending": 1, "outer_planes_before_relaxing": "ThTe, ThTe at 2.7 Å", "on_the_relaxed_bare_face": "each element's outermost atom lies at a depth of 0.0 Å for Te and 0.3 Å for Th", "bare_work_function_eV": 2.62}, "film": {"formula": "Pt2B", "space_group": "P6_3/mmc", "lattice_lengths_A": [2.923, 2.923, 10.326], "face": "(0001)", "cells_in_the_ending": 1, "outer_planes_before_relaxing": "Pt, B at 1.4 Å, Pt at 2.8 Å", "on_the_relaxed_bare_face": "each element's outermost atom lies at a depth of 0.0 Å for Pt and 1.3 Å for B", "note": "The lattice lengths are the unstrained crystal's, and the bare levels the strained film's.", "bare_work_function_eV": 5.37}, "fit": "11 cells of Pt₂B(0001) on 4 of ThTe(110), with [5-4-10] along [001], in 83.9 Å² and 139 atoms; the film is strained by +4.9% and −1.7% in the plane and −1.3% along its normal", "values": {"work_of_separation_J_per_m2": 3.03, "shortest_distance_across_A": 2.75, "contact_potential_eV": 2.75}, "standard_errors": {}, "definitions": {"work_of_separation_J_per_m2": "The energy to part the interface into two relaxed slabs, with the film still strained.", "shortest_distance_across_A": "The shortest distance between an atom of the substrate and one of the film.", "contact_potential_eV": "The film's work function less the substrate's, on the bare faces that join."}, "search": ["the learned potential PET-MAD, with D3's dispersion, relaxed 32 placings, and has a work of separation of 2.82 J/m² for this one", "ThTe ends, before relaxing and in one cell of its face, in ThTe, ThTe at 2.7 Å", "Pt₂B ends, before relaxing and in one cell of its face, in Pt, B at 1.4 Å, Pt at 2.8 Å"], "other_endings": [], "bonding": "shortest distance across 2.75 Å (Pt–Te, the film's atom first); contacts within 1.17 times their covalent radii and 0.7 Å of both atoms' shortest: Pt–Te 4.8 per nm² at 2.75–3.18 Å, Pt–Th 11.9 per nm² at 2.76–3.32 Å", "structure": {"cell_A": [[7.704, 0.0, 0.0], [0.0, 10.895, 0.0], [0.0, 0.0, 40.32]], "symbols": "Th Te Th Te Th Te Th Te Th Te Th Te Th Te Th Te Th Te Th Te Th Te Th Te Th Te Th Te Th Te Th Te Th Te Th Te Th Te Th Te Pt B Pt Pt B Pt Pt B Pt Pt B Pt Pt B Pt Pt B Pt Pt B Pt Pt B Pt Pt B Pt Pt B Pt Pt B Pt Pt B Pt Pt B Pt Pt B Pt Pt B Pt Pt B Pt Pt B Pt Pt B Pt Pt B Pt Pt B Pt Pt B Pt Pt B Pt Pt B Pt Pt B Pt Pt B Pt Pt B Pt Pt B Pt Pt B Pt Pt B Pt Pt B Pt Pt B Pt Pt B Pt Pt B Pt", "substrate_atoms": 40, "positions_from_the_learned_potential_A": [[7.69, 0.01, 7.24], [1.92, 2.73, 6.9], [7.7, 2.73, 9.72], [1.92, 0.0, 9.78], [0.0, 0.0, 12.46], [1.93, 2.72, 12.46], [0.01, 2.72, 15.12], [1.96, 10.89, 15.17], [0.16, 10.86, 17.97], [1.91, 2.73, 17.75], [7.69, 5.46, 7.24], [1.92, 8.18, 6.9], [7.7, 8.17, 9.72], [1.92, 5.45, 9.78], [0.0, 5.45, 12.46], [1.93, 8.17, 12.46], [0.0, 8.17, 15.1], [1.91, 5.43, 15.18], [7.58, 5.54, 18.03], [1.92, 8.12, 17.7], [3.84, 0.01, 7.24], [5.77, 2.73, 6.9], [3.85, 2.73, 9.72], [5.77, 0.0, 9.78], [3.85, 0.0, 12.46], [5.78, 2.72, 12.46], [3.85, 2.72, 15.14], [5.8, 0.01, 15.17], [3.91, 10.82, 18.03], [5.83, 2.7, 17.75], [3.84, 5.46, 7.24], [5.77, 8.18, 6.9], [3.85, 8.17, 9.72], [5.77, 5.45, 9.78], [3.85, 5.45, 12.46], [5.78, 8.17, 12.46], [3.85, 8.16, 15.12], [5.76, 5.44, 15.19], [3.79, 5.44, 18.06], [5.77, 8.22, 17.73], [5.01, 8.97, 33.42], [3.9, 10.28, 32.12], [5.02, 8.98, 30.68], [3.94, 10.26, 28.35], [5.05, 8.96, 26.98], [3.93, 10.27, 25.62], [5.0, 8.97, 23.25], [3.83, 10.29, 21.92], [4.87, 9.07, 20.49], [7.11, 0.06, 33.42], [6.0, 1.36, 32.12], [7.12, 0.06, 30.68], [6.04, 1.35, 28.35], [7.15, 0.05, 26.98], [6.03, 1.35, 25.62], [7.09, 0.04, 23.33], [5.96, 1.39, 22.03], [6.98, 0.06, 20.6], [2.21, 9.96, 33.42], [1.1, 0.37, 32.12], [2.22, 9.97, 30.68], [1.13, 0.36, 28.35], [2.25, 9.95, 26.98], [1.13, 0.36, 25.62], [2.17, 9.97, 23.22], [1.02, 0.41, 21.9], [2.05, 10.06, 20.44], [6.41, 3.03, 33.42], [5.3, 4.33, 32.12], [6.42, 3.03, 30.68], [5.34, 4.32, 28.35], [6.45, 3.02, 26.98], [5.33, 4.32, 25.62], [6.38, 3.06, 23.25], [5.3, 4.36, 21.9], [6.43, 3.08, 20.46], [1.51, 2.04, 33.42], [0.4, 3.34, 32.12], [1.52, 2.04, 30.68], [0.43, 3.33, 28.35], [1.55, 2.03, 26.98], [0.43, 3.33, 25.62], [1.46, 2.07, 23.22], [0.35, 3.35, 21.88], [1.46, 2.01, 20.42], [4.31, 1.05, 33.42], [3.2, 2.35, 32.12], [4.32, 1.05, 30.68], [3.24, 2.34, 28.35], [4.35, 1.04, 26.98], [3.23, 2.34, 25.62], [4.28, 1.04, 23.36], [3.16, 2.34, 22.0], [4.28, 1.08, 20.64], [5.71, 6.0, 33.42], [4.6, 7.31, 32.12], [5.72, 6.01, 30.68], [4.64, 7.29, 28.35], [5.75, 5.99, 26.98], [4.63, 7.3, 25.62], [5.69, 6.05, 23.21], [4.58, 7.33, 21.91], [5.73, 5.92, 20.42], [0.8, 5.01, 33.42], [7.4, 6.31, 32.12], [0.82, 5.02, 30.68], [7.44, 6.3, 28.35], [0.85, 5.0, 26.98], [7.43, 6.3, 25.62], [0.83, 5.01, 23.32], [7.43, 6.31, 21.96], [0.89, 5.02, 20.59], [3.61, 4.02, 33.42], [2.5, 5.32, 32.12], [3.62, 4.03, 30.68], [2.54, 5.31, 28.35], [3.65, 4.01, 26.98], [2.53, 5.31, 25.62], [3.62, 4.01, 23.34], [2.56, 5.36, 22.03], [3.62, 4.02, 20.62], [0.1, 7.98, 33.42], [6.7, 9.29, 32.12], [0.12, 7.99, 30.68], [6.74, 9.27, 28.35], [0.15, 7.97, 26.98], [6.73, 9.28, 25.62], [0.08, 8.01, 23.3], [6.65, 9.24, 21.88], [0.1, 7.92, 20.55], [2.91, 6.99, 33.42], [1.8, 8.3, 32.12], [2.92, 7.0, 30.68], [1.83, 8.28, 28.35], [2.95, 6.98, 26.98], [1.83, 8.29, 25.62], [2.86, 7.08, 23.29], [1.76, 8.32, 21.86], [2.99, 6.93, 20.55]], "relaxed_positions_A": [[7.69, 0.01, 7.24], [1.92, 2.73, 6.9], [7.7, 2.73, 9.72], [1.92, 0.0, 9.78], [0.0, 0.0, 12.46], [1.93, 2.72, 12.46], [-0.0, 2.72, 15.18], [1.93, 10.89, 15.14], [0.07, 10.87, 17.95], [1.89, 2.73, 17.81], [7.69, 5.46, 7.24], [1.92, 8.18, 6.9], [7.7, 8.17, 9.72], [1.92, 5.45, 9.78], [0.0, 5.45, 12.46], [1.93, 8.17, 12.46], [-0.0, 8.17, 15.17], [1.92, 5.43, 15.15], [7.61, 5.5, 18.01], [1.91, 8.12, 17.8], [3.84, 0.01, 7.24], [5.77, 2.73, 6.9], [3.85, 2.73, 9.72], [5.77, 0.0, 9.78], [3.85, 0.0, 12.46], [5.78, 2.72, 12.46], [3.85, 2.71, 15.19], [5.78, 0.0, 15.15], [3.86, 10.88, 18.03], [5.82, 2.7, 17.82], [3.84, 5.46, 7.24], [5.77, 8.18, 6.9], [3.85, 8.17, 9.72], [5.77, 5.45, 9.78], [3.85, 5.45, 12.46], [5.78, 8.17, 12.46], [3.84, 8.17, 15.2], [5.76, 5.44, 15.16], [3.81, 5.41, 18.04], [5.76, 8.22, 17.82], [4.99, 9.01, 33.44], [3.89, 10.31, 32.14], [5.01, 9.02, 30.71], [3.92, 10.3, 28.37], [5.04, 9.0, 27.01], [3.92, 10.3, 25.64], [5.01, 8.97, 23.25], [3.83, 10.29, 21.94], [4.9, 9.06, 20.49], [7.1, 0.09, 33.44], [5.99, 1.4, 32.14], [7.11, 0.1, 30.71], [6.02, 1.39, 28.37], [7.14, 0.09, 27.01], [6.02, 1.39, 25.64], [7.08, 0.04, 23.34], [5.96, 1.37, 22.06], [7.03, 0.07, 20.62], [2.19, 10.0, 33.44], [1.09, 0.41, 32.14], [2.21, 10.01, 30.71], [1.12, 0.4, 28.37], [2.24, 9.99, 27.01], [1.12, 0.4, 25.64], [2.17, 9.97, 23.26], [1.03, 0.41, 21.95], [2.08, 10.09, 20.48], [6.39, 3.06, 33.44], [5.29, 4.37, 32.14], [6.41, 3.07, 30.71], [5.32, 4.36, 28.37], [6.44, 3.06, 27.01], [5.32, 4.36, 25.64], [6.39, 3.05, 23.26], [5.3, 4.36, 21.95], [6.44, 3.04, 20.49], [1.49, 2.07, 33.44], [0.38, 3.38, 32.14], [1.51, 2.08, 30.71], [0.42, 3.37, 28.37], [1.54, 2.07, 27.01], [0.42, 3.37, 25.64], [1.45, 2.06, 23.23], [0.37, 3.39, 21.92], [1.53, 2.08, 20.46], [4.29, 1.08, 33.44], [3.19, 2.39, 32.14], [4.31, 1.09, 30.71], [3.22, 2.38, 28.37], [4.34, 1.08, 27.01], [3.22, 2.38, 25.64], [4.26, 1.02, 23.35], [3.18, 2.36, 22.02], [4.31, 1.07, 20.64], [5.69, 6.04, 33.44], [4.59, 7.34, 32.14], [5.71, 6.04, 30.71], [4.62, 7.33, 28.37], [5.74, 6.03, 27.01], [4.62, 7.33, 25.64], [5.7, 6.06, 23.25], [4.58, 7.3, 21.95], [5.75, 5.9, 20.47], [0.79, 5.05, 33.44], [7.39, 6.35, 32.14], [0.81, 5.05, 30.71], [7.42, 6.34, 28.37], [0.84, 5.04, 27.01], [7.42, 6.34, 25.64], [0.86, 5.01, 23.32], [7.42, 6.32, 22.03], [0.86, 5.08, 20.6], [3.59, 4.05, 33.44], [2.49, 5.36, 32.14], [3.61, 4.06, 30.71], [2.52, 5.35, 28.37], [3.64, 4.05, 27.01], [2.52, 5.35, 25.64], [3.64, 4.01, 23.34], [2.55, 5.35, 22.05], [3.62, 4.06, 20.62], [0.09, 8.02, 33.44], [6.69, 9.32, 32.14], [0.1, 8.02, 30.71], [6.72, 9.31, 28.37], [0.14, 8.01, 27.01], [6.72, 9.31, 25.64], [0.08, 8.03, 23.31], [6.67, 9.27, 21.91], [0.11, 7.94, 20.56], [2.89, 7.03, 33.44], [1.79, 8.33, 32.14], [2.91, 7.03, 30.71], [1.82, 8.32, 28.37], [2.94, 7.02, 27.01], [1.82, 8.32, 25.64], [2.84, 7.1, 23.28], [1.76, 8.34, 21.88], [3.03, 6.94, 20.53]], "largest_force_eV_per_A": 0.071}, "run_times": ["structure search with the learned potential PET-MAD and D3 (139 atoms): 139 s on 16 vCPUs (AMD EPYC).", "r²SCAN+rVV10 relaxation of a slab in our DFT code, 3 runs (40 to 139 atoms): 24 to 245 s each on 16 vCPUs (AMD EPYC).", "r²SCAN+rVV10 single point of a slab in our DFT code, 3 runs (40 to 139 atoms): 27 to 338 s each on 16 vCPUs (AMD EPYC)."]}